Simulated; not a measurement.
{"title": "an adsorbed RuO taking Cl from the terrace, and leaving as RuOCl, on Ru(0001) with 4 Cl on the cell's terrace", "sort": "a metal adatom's uptake of a ligand, and its desorption", "process": "chemical etching, by neutral molecules or atoms in a vacuum, with no ions, light or solvent", "equation": "*RuO + *Cl → RuOCl(g)", "notation": "A star marks an atom or group that is bound to the metal, and (g) one molecule in the gas. The adatom is written with every ligand that touches it, whether or not that also touches the terrace.", "surface": "Ru(0001), with one Ru adatom as *RuO, and 4 further Cl on the terrace in each cell (4.0 per nm²). A learned potential relaxed 240 arrangements, and DFT 3 of the lowest that have just those ligands on the adatom, a further Cl near it and a whole terrace. The lowest that kept those ligands and the terrace in DFT is used, and another form may be lower.", "series": [{"series": "A metal's adatom takes a ligand from the terrace and desorbs (the element that it takes: Cl; the atoms of that element that it already has: 0; its other ligands, which are O atoms: 1; the atoms of that element on the cell's terrace: 4)", "what_changes": "the metal and its face", "here": "Ru on Ru(0001)"}, {"series": "A metal's adatom takes a ligand from the terrace and desorbs (the metal and its face: Ru on Ru(0001); the atoms of that element that it already has: 0; its other ligands, which are O atoms: 1; the atoms of that element on the cell's terrace: 4)", "what_changes": "the element that it takes", "here": "Cl"}, {"series": "A metal's adatom takes a ligand from the terrace and desorbs (the metal and its face: Ru on Ru(0001); the element that it takes: Cl; its other ligands, which are O atoms: 1; the atoms of that element on the cell's terrace: 4)", "what_changes": "the atoms of that element that it already has", "here": 0}, {"series": "A metal's adatom takes a ligand from the terrace and desorbs (the metal and its face: Ru on Ru(0001); the element that it takes: Cl; the atoms of that element that it already has: 0; the atoms of that element on the cell's terrace: 4)", "what_changes": "its other ligands, which are O atoms", "here": 1}, {"series": "A metal's adatom takes a ligand from the terrace and desorbs (the metal and its face: Ru on Ru(0001); the element that it takes: Cl; the atoms of that element that it already has: 0; its other ligands, which are O atoms: 1)", "what_changes": "the atoms of that element on the cell's terrace", "here": 4}], "method": {"slab": "The slab was cut from the bulk crystal, with 4 atomic layers. The lowest 2 are held at the bulk's places. For this record DFT relaxed all but the 32 held atoms of the slab's 70 (Ru₆₅OCl₄), in a periodic cell of 10.79 by 10.79 Å at 120° (1.01 nm²) that is 22.5 Å high.", "dft": "Plane-wave PAW DFT, with a cutoff of 540 eV (around which the plane waves fade out), a 3×3 mesh of k-points shifted from Γ by 0.5 and 0.5 of a step, Gaussian smearing of 0.2 eV and a dipole correction. Each gas is one molecule in a box, at the same cutoff. Structures were converged on r²SCAN+rVV10's own forces, to 0.03 eV/Å unless a doubt says otherwise, by our optimiser, in which a learned potential only chooses the next point. Each energy is then a single point with a search for lower electronic states, magnetic ones included. The values in rev-vdW-DF2 and RPBE are such single points on r²SCAN+rVV10's structures, and not those methods' own minima or saddles. RPBE has no dispersion term, so can put a state that dispersion binds, as it does a large adsorbed molecule, far too high.", "search": "Paths were searched with the potential PET-MAD (PET-MAD-S 1.6, learned from r²SCAN without spin), with D3(BJ) added. From 4 choices of reacting atoms it relaxed 383 poses with the bonds half made, tried to climb from 13 of them to saddles, and drove the bonds from 40 other starts, and found 39 paths, repeats included. The choices were of these sorts: with Cl pulled along the terrace; with Cl pulled off the terrace. 6 of the lowest paths were then tried in DFT. The record gives the lowest, preferring those without side reactions. Each saddle has a negative curvature in DFT, and was followed down on both sides. A lower path, or another reaction altogether, may exist. Beside those counts, a second search from 51 new starts, with another learned potential, offered DFT three further paths. The path that is given came from it. A further search with the first potential set a terrace's Cl down all around the group, and pulled it in from 4 places where it came to rest. That gave no path, or none that looked clearly better, for DFT to follow. The path leaves out a move of over 1 Å on the terrace. So a learned potential tried 260 hops, turns and uptakes, in search of a whole route, with any minima that the terrace's symmetry or an exchange of like atoms relates taken as one. DFT sized 1 route, by a few steps of relaxation at new minima, and across the proposed modes of new saddles.", "zero_point_terms": "They are harmonic, from the vibrations of 9 atoms at and around the reacting bonds, with all the others held.", "warnings": "The optimiser's points go through the program's interface for dynamics, which can warn of a trajectory's energy whenever the search jumps to an unrelated structure. A real change of electronic state at a given structure shows against its single point, and is then listed as a doubt."}, "known_errors": ["This sort of step hasn't been checked against measurements. In a related check of 14 measured bonds of H, O, Cl and I atoms to metals, r²SCAN+rVV10 overbound by a mean 12% (28% in the four with a halogen), where RPBE erred by 5%.", "In 25 such steps whose site and path were searched again, from other seeds and harder, the barrier moved by a mean 0.09 eV (16%). It fell by 0.1 to 0.2 eV in four, and rose by 0.1 to 0.5 eV in six. ", "Energies are electronic ones, extrapolated to no smearing, with no zero-point, thermal or entropy terms and no spin–orbit coupling. They hold for this slab and coverage, and the slab's size wasn't varied for this case.", "The adatom stands for one that a step edge, an ion or earlier etching has supplied, and the cost of making it isn't included. Real metals often etch through a thicker reacted layer, or as dimers and trimers, which weren't calculated."], "doubts": ["The leaving molecule has an open shell, for which semilocal DFT without spin–orbit coupling is less sure. That bears only on the energies to the gas.", "Some of these results are doubtful; see the notes after them."], "reacting_bonds": {"mechanism_searched": "The adatom binds one more Cl, which may also stay bound to the terrace. The path ends at the adsorbed RuOCl, if that has a minimum, and the desorption is then given only as an energy.", "bonds_to_form": ["Ru65–Cl67"], "bonds_free_to_break_or_stay": ["Ru64–Cl67", "Ru52–Cl67"]}, "outcome": "One saddle was found on the path. The step's largest rise is from the surface before the step to the products apart. The path's end is barely a minimum, and would hardly last. The barrier counts from before a move of 1.3 Å to the path's start, whose own saddle wasn't located. At the path's end the new ligand is on 2 terrace atoms.", "values": [{"quantity": "barrier", "definition": "The energy of the saddle less that of the surface before the step. The path itself starts 0.15 eV above the latter, and no saddle between those two was converged.", "eV": {"r²SCAN+rVV10": 0.41, "rev-vdW-DF2": 0.41, "RPBE": 0.41}, "agreement": "The slab's 2 methods with dispersion span 0.00 eV, or 0% of r²SCAN+rVV10's value.", "zero_point_term_to_add_eV": {"r²SCAN+rVV10": -0.01}}, {"quantity": "reverse barrier", "definition": "The energy of the saddle less that of the path's end.", "eV": {"r²SCAN+rVV10": 0.01, "rev-vdW-DF2": 0.01, "RPBE": 0.02}, "agreement": "The slab's 2 methods with dispersion span 0.00 eV.", "zero_point_term_to_add_eV": {"r²SCAN+rVV10": -0.01}}, {"quantity": "largest rise", "definition": "Each method's own largest rise from one state to a later one, between the reactants and the products, among the states that it calculated. In r²SCAN+rVV10 it's from the surface before the step to the products apart.", "eV": {"r²SCAN+rVV10": 5.14, "rev-vdW-DF2": 5.21, "RPBE": 3.78}, "agreement": "The slab's 2 methods with dispersion span 0.07 eV, or 1% of r²SCAN+rVV10's value.", "zero_point_term_to_add_eV": {"r²SCAN+rVV10": -0.04}}, {"quantity": "reaction energy", "definition": "The energy of the products apart less that of the surface before the step. It's negative where the step releases energy. The surface after is the lowest of 3 relaxed forms.", "eV": {"r²SCAN+rVV10": 5.14, "rev-vdW-DF2": 5.21, "RPBE": 3.78}, "agreement": "The slab's 2 methods with dispersion agree on the sign, and span 0.07 eV, or 1% of r²SCAN+rVV10's value. RPBE, without dispersion, has the same sign as r²SCAN+rVV10.", "zero_point_term_to_add_eV": {"r²SCAN+rVV10": -0.04}}, {"quantity": "reaction energy before anything leaves", "definition": "The energy of the path's end less that of the surface before the step. The path's end may not be the adsorbed product's lowest form.", "eV": {"r²SCAN+rVV10": 0.4, "rev-vdW-DF2": 0.4, "RPBE": 0.39}, "agreement": "The slab's 2 methods with dispersion agree on the sign, and span 0.00 eV, or 0% of r²SCAN+rVV10's value. RPBE, without dispersion, has the same sign as r²SCAN+rVV10.", "zero_point_term_to_add_eV": {"r²SCAN+rVV10": 0.0}}, {"quantity": "desorption energy of what leaves", "definition": "The energy of the products apart less that of the path's end. It includes the surface's relaxation afterwards, and no barrier to it was searched for. The path's end may not be the adsorbed product's lowest form.", "eV": {"r²SCAN+rVV10": 4.75, "rev-vdW-DF2": 4.81, "RPBE": 3.39}, "agreement": "The slab's 2 methods with dispersion agree on the sign, and span 0.06 eV, or 1% of r²SCAN+rVV10's value. RPBE, without dispersion, has the same sign as r²SCAN+rVV10.", "zero_point_term_to_add_eV": {"r²SCAN+rVV10": -0.03}}, {"quantity": "reaction energy to the lowest adsorbed product found", "definition": "The energy of the lowest adsorbed product of a separate search, to which no path was calculated, less that of the surface before the step. In it the adatom is on 3 terrace atoms, and has O at 1.84 Å (on 1 terrace atom) and Cl at 2.37 Å (on 1 terrace atom).", "eV": {"r²SCAN+rVV10": -0.56, "rev-vdW-DF2": -0.45, "RPBE": -0.27}, "agreement": "The slab's 2 methods with dispersion agree on the sign, and span 0.11 eV, or 20% of r²SCAN+rVV10's value. RPBE, without dispersion, has the same sign as r²SCAN+rVV10."}, {"quantity": "desorption energy from the lowest adsorbed product found", "definition": "The energy of the products apart less that of this adsorbed product. No barrier to it was searched for.", "eV": {"r²SCAN+rVV10": 5.7, "rev-vdW-DF2": 5.66, "RPBE": 4.06}, "agreement": "The slab's 2 methods with dispersion agree on the sign, and span 0.04 eV, or 1% of r²SCAN+rVV10's value. RPBE, without dispersion, has the same sign as r²SCAN+rVV10."}], "rate_constants": {"about": "log₁₀ of rates in s⁻¹ over one saddle at one site, by harmonic transition-state theory. Each takes its method's energies, and r²SCAN+rVV10's quantum vibrations of the atoms that the zero-point terms cover, with those under 50 cm⁻¹ raised to that. The spread is that of the methods with dispersion. It isn't the whole error, since tunnelling, other paths, anharmonic motion and the other atoms' entropy are left out. None is given where a barrier is too low for the theory, or from a molecule that the method binds by under 3kT. They haven't been checked against measurements, and aren't rates of growth or etching.", "tables": [{"of": "From the surface before the step over the saddle. The products lie above this saddle, so the whole step can be far slower.", "rates": [{"celsius": 25, "log10_per_second": {"r²SCAN+rVV10": 5.8, "rev-vdW-DF2": 5.7, "RPBE": 5.8}, "spread_in_decades": 0.1}, {"celsius": 250, "log10_per_second": {"r²SCAN+rVV10": 8.7, "rev-vdW-DF2": 8.7, "RPBE": 8.8}, "spread_in_decades": 0.0}, {"celsius": 600, "log10_per_second": {"r²SCAN+rVV10": 10.3, "rev-vdW-DF2": 10.3, "RPBE": 10.3}, "spread_in_decades": 0.0}]}]}, "notes": ["In the surface after the step the other adsorbed Cl atoms are in the lowest arrangement that was relaxed for this record, so the energies to the gas include their rearranging.", "In rev-vdW-DF2 the atoms' moments differ much from r²SCAN+rVV10's in the leaving gas."], "states": {"about": "All of these are r²SCAN+rVV10's, unless a key names another method. An atom's number is its place in the cell, and a bonded neighbour is any atom within about 1.3 times the sum of the covalent radii, which at a saddle can be a mere contact. Energies count from the surface before the step, with any arriving gas far away. An imaginary wavenumber is from DFT's curvature along a direction that the optimiser's model gave, so its size is a lower limit. Atoms' moments are Hirshfeld's. Where a molecule has no bound empty level, its LUMO is a state of its box. A d band's centre is taken from 10 eV below the Fermi level to 5 eV above. The dipole is the whole cell's, and is positive where its positive end is on top.", "in_order": [{"state": "the surface before the step", "is": "a minimum", "energy_eV": 0.0, "lengths_Å": {"Ru65–Cl67": 4.12, "Ru64–Cl67": 2.45, "Ru52–Cl67": 2.52}, "bonded_neighbours_Å": {"Ru52": "Cl67 2.52, 9 Ru at 2.56 to 2.76", "Ru64": "Cl67 2.45, 9 Ru at 2.57 to 2.73", "Ru65": "O66 1.68, Ru59 2.40, Ru54 2.41, Ru58 2.45", "Cl67": "Ru64 2.45, Ru63 2.49, Ru52 2.52"}, "bader_charges_e": {"Ru52": 0.16, "Ru64": 0.12, "Ru65": 0.6, "Cl67": -0.47}, "work_function_eV": 5.7, "d_band_centres_from_the_fermi_level_eV": {"Ru52": -1.82, "Ru64": -1.82, "Ru65": -1.7}, "dipole_e_Å": -0.33}, {"state": "the path's start", "is": "a minimum", "energy_eV": 0.15, "lengths_Å": {"Ru65–Cl67": 3.27, "Ru64–Cl67": 2.41, "Ru52–Cl67": 3.54}, "other_bonds_since_the_reactants": "Ru52–Cl68 and Ru59–Cl67 formed"}, {"state": "the saddle", "is": "a saddle", "energy_eV": 0.41, "lengths_Å": {"Ru65–Cl67": 2.56, "Ru64–Cl67": 2.96, "Ru52–Cl67": 4.01}, "angles_deg": {"Ru64–Cl67–Ru65": 123, "Ru52–Cl67–Ru65": 140}, "imaginary_wavenumber_per_cm": 80, "bonded_neighbours_Å": {"Ru52": "Cl68 2.47, 9 Ru at 2.57 to 2.75", "Ru64": "9 Ru at 2.55 to 2.72", "Ru65": "O66 1.68, Ru54 2.39, Ru58 2.42, Ru59 2.69, Cl67 2.56", "Cl67": "Ru59 2.44, Ru63 2.49, Ru65 2.56"}, "bader_charges_e": {"Ru52": 0.1, "Ru64": 0.04, "Ru65": 0.74, "Cl67": -0.47}, "work_function_eV": 5.42, "dipole_e_Å": -0.17, "other_bonds_since_the_reactants": "Ru52–Cl68 and Ru59–Cl67 formed"}, {"state": "the path's end", "is": "a minimum", "energy_eV": 0.4, "lengths_Å": {"Ru65–Cl67": 2.42, "Ru64–Cl67": 3.17, "Ru52–Cl67": 4.2}, "bonded_neighbours_Å": {"Ru52": "Cl68 2.46, 9 Ru at 2.57 to 2.76", "Ru64": "9 Ru at 2.54 to 2.72", "Ru65": "O66 1.68, Ru58 2.40, Ru54 2.44, Ru59 2.83, Cl67 2.42", "Cl67": "Ru65 2.42, Ru59 2.44, Ru63 2.56"}, "bader_charges_e": {"Ru52": 0.1, "Ru64": 0.02, "Ru65": 0.75, "Cl67": -0.47}, "work_function_eV": 5.31, "dipole_e_Å": -0.11, "other_bonds_since_the_reactants": "Ru52–Cl68 and Ru59–Cl67 formed"}, {"state": "the surface after the step", "is": "a minimum", "bonded_neighbours_Å": {"Ru52": "9 Ru at 2.55 to 2.71", "Ru64": "Cl68 2.48, 9 Ru at 2.58 to 2.72"}, "bader_charges_e": {"Ru52": -0.03, "Ru64": 0.09}, "work_function_eV": 4.97, "dipole_e_Å": 0.09}, {"state": "the leaving gas", "is": "a molecule of RuOCl", "lengths_Å": {"Ru65–Cl67": 2.21}, "bonded_neighbours_Å": {"Ru65": "O66 1.68, Cl67 2.21", "Cl67": "Ru65 2.21"}, "bader_charges_e": {"Ru65": 1.12, "Cl67": -0.48}, "moments_muB": {"molecule": 3.0, "Ru65": 2.41, "O66": 0.49}, "homo_lumo_gap_eV": {"r²SCAN+rVV10": 1.5}}]}, "structures": {"about": "Positions in Å of the reacting groups and the atoms that hold them, with the vacuum along +z. The minima and saddles are r²SCAN+rVV10's. The slab is periodic in its plane, so two bonded atoms may be printed a cell apart.", "the path's start": "Ru52 8.11 7.82 12.29; Ru54 2.56 3.04 12.31; Ru58 5.48 3.07 12.34; Ru59 4.05 5.50 12.44; Ru63 6.73 5.47 12.29; Ru64 5.40 7.78 12.29; Ru65 3.93 3.56 14.13; O66 3.85 3.44 15.80; Cl67 5.53 6.41 14.27", "the saddle": "Ru52 8.09 7.81 12.31; Ru54 2.61 3.07 12.33; Ru58 5.46 3.06 12.32; Ru59 4.03 5.49 12.37; Ru63 6.72 5.47 12.30; Ru64 5.41 7.79 12.29; Ru65 4.02 3.53 14.21; O66 3.91 2.84 15.74; Cl67 5.38 5.70 14.39", "the path's end": "Ru52 8.08 7.81 12.32; Ru54 2.62 3.08 12.34; Ru58 5.47 3.06 12.32; Ru59 4.04 5.48 12.35; Ru63 6.71 5.47 12.31; Ru64 5.41 7.80 12.29; Ru65 4.10 3.39 14.25; O66 3.94 2.41 15.61; Cl67 5.30 5.48 14.44"}, "notes_on_the_results": {"doubts": ["The single point of the lowest adsorbed product has a force of 0.20 eV/Å, where the run that made its structure had 0.03. That run had no spin, and the single point has moments.", "The relaxation of the leaving gas ran out of steps, with a largest force of 0.08 eV/Å."]}, "run_times": ["search for an adatom's site with the learned potential PET-MAD and D3(BJ), 2 runs (70 atoms): 410 to 610 s each on 16 vCPUs (AMD EPYC).", "r²SCAN+rVV10 relaxation, with the learned potential PET-MAD choosing the steps, 10 runs (67 to 70 atoms): 147 to 306 s each on 16 vCPUs (AMD EPYC, Intel Xeon).", "r²SCAN+rVV10 single point, with a search for lower electronic states, 13 runs (67 to 70 atoms): 525 to 1,606 s each on 16 vCPUs (AMD EPYC, AMD EPYC 9755, Intel Xeon).", "r²SCAN+rVV10 relaxations of a molecule in the DFT code, from several shapes and spins (3 atoms): 1,505 s on 8 vCPUs (AMD EPYC).", "starts for a second search with the learned potential PET-MAD and D3(BJ), 2 runs (70 atoms): 227 to 342 s each on 8 vCPUs (AMD EPYC).", "searches for saddles and their ends with a learned potential, and not DFT, 7 runs (70 atoms): 19 to 94 s each on one shared H100.", "single points on a second search's paths with the learned potential PET-MAD and D3(BJ), 2 runs (70 atoms): 40 to 44 s each on 4 vCPUs (AMD EPYC, Intel Xeon).", "search for the step's paths with the learned potential PET-MAD and D3(BJ), 2 runs (70 atoms): 766 to 1,266 s each on 16 vCPUs (AMD EPYC).", "r²SCAN+rVV10 search for saddles and their ends in the DFT code, with the learned potential PET-MAD choosing the steps (70 atoms): 3,812 s on 16 vCPUs (Intel Xeon).", "relaxations with the learned potential PET-MAD and D3(BJ) (67 atoms): 364 s on 8 vCPUs (AMD EPYC).", "r²SCAN+rVV10 relaxation of a molecule in the DFT code, with the learned potential PET-MAD choosing the steps, 5 runs (3 atoms): 130 to 266 s each on 8 vCPUs (AMD EPYC).", "r²SCAN+rVV10 single point of a molecule in the DFT code, with a search for lower electronic states, 3 runs (3 atoms): 100 to 112 s each on 8 vCPUs (AMD EPYC).", "rev-vdW-DF2 single point of a molecule in the DFT code, with a search for lower electronic states (3 atoms): 73 s on 8 vCPUs (AMD EPYC).", "RPBE single point of a molecule in the DFT code, with a search for lower electronic states (3 atoms): 43 s on 8 vCPUs (AMD EPYC).", "rev-vdW-DF2 single point, with a search for lower electronic states, 2 runs (70 atoms): 273 to 274 s each on 16 vCPUs (AMD EPYC).", "RPBE single point, with a search for lower electronic states, 2 runs (70 atoms): 315 to 321 s each on 16 vCPUs (AMD EPYC, Intel Xeon).", "rev-vdW-DF2 single points on 3 structures in the DFT code, with a search for lower electronic states (70 atoms): 815 s on 16 vCPUs (AMD EPYC).", "RPBE single points on 3 structures in the DFT code, with a search for lower electronic states (70 atoms): 713 s on 16 vCPUs (AMD EPYC).", "r²SCAN+rVV10 force constants by finite differences in the DFT code, 4 runs (67 to 70 atoms): 1,255 to 1,809 s each on 16 vCPUs (AMD EPYC).", "r²SCAN+rVV10 force constants by finite differences in the DFT code (3 atoms): 290 s on 8 vCPUs (AMD EPYC).", "search for paths from an adatom's other sides with the learned potential PET-MAD and D3(BJ) (70 atoms): 281 s on 16 vCPUs (AMD EPYC).", "relaxations with a learned potential, and not DFT (70 atoms): 1 s on one shared H100.", "r²SCAN+rVV10 rough relaxation of a proposed saddle across its mode in the DFT code, with the learned potential PET-MAD choosing the steps (70 atoms): 152 s on 16 vCPUs (AMD EPYC 9755)."]}